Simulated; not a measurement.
{"material": "amorphous SiO₂/largely crystalline HfO₂ with an oxide layer of Tc", "family": "dipole layers between amorphous silica and largely crystalline hafnia", "design": {"dopant": "Tc", "codopant": null, "share": 50}, "added_cations_1e14_per_cm2": {"Tc": 7.26}, "method": "Learned potentials made this structure. NEP89 quenched the two films, and PET-MAD relaxed them, and then, with every mass set to 25 u, melted the middle of the stack at 5000 K, held it at 3200 K for 4.5 ps, cooled it to 1400 K in 9 ps and then to 100 K, and relaxed it. r²SCAN at 500 eV (PAW, Γ point, dipole correction) then relaxed it for up to 12 steps, towards 0.12 eV/Å. Atoms tagged 0 stayed where the potentials put them, and those tagged 2 moved as one body. The undoped stacks' and crystalline oxides' values were calculated beforehand in the DFT code, with the same PAW files. A threshold shift is the vacuum step of a blank, which is the same stack with a layer of HfO₂, less this stack's. In trials with Tc alone, no chain of bonds joined the silica to the hafnia in 8 of 11 cells. The shift of such a cell is that of two separate faces with the oxide between them, and not of a bonded gate stack.", "check_against_measurements": "This method missed its check: for six elements, differences between mean shifts were 0.32 V off, where 0.25 was allowed and predicting no change gives 0.44. That supports a large change's direction, and not its size. The other quantities are unchecked. No measured shift was compared for Tc.", "limits": "There is no silicon channel, gate metal or fixed charge, and the layer was put at the interface by hand. The potentials have no explicit long-range electrostatics. PET-MAD's energies favour large dipoles more than r²SCAN's do, so it probably exaggerates differences between layers. The slab's free faces can set its gap. The melt's height is fixed by an assumed volume for each oxide, which the added thickness mostly repeats.", "note": "This is one small glass. Its step scatters from glass to glass by 0.6 to 1.2 V, depending on the layer, so only the mean of many is a prediction. A state's shares are as the DFT code divides it among the atoms, and another division would give other shares.", "zero_of_the_shifts": "The blank only adds HfO₂ to HfO₂, which should shift nothing, yet its vacuum step lies 0.26 ± 0.05 V from that of the stack with no layer, for an unknown cause. So the zero of these shifts is unsure by about that much, and those from the blank were mostly more negative than the measured ones.", "r2SCAN": {"vacuum_step_hafnia_less_silica_eV": -2.442, "slab_gap_eV": 0.712, "highest_filled_state_shares": {"O": 0.96, "Si": 0.04, "Hf": 0.0, "Tc": 0.0}, "lowest_empty_state_shares": {"O": 0.47, "Si": 0.0, "Hf": 0.03, "Tc": 0.49}, "threshold_shift_V": 0.82, "largest_force_left_eV_per_angstrom": 0.093, "dopants": {"Tc": {"effective_coordination_number": 4.01, "oxygen_bond_angstrom": 1.729, "share_of_its_oxygens_on_Si": 0.06, "share_of_its_oxygens_on_Hf": 0.38}}, "Si_O_Si_bridges": 47, "oxygens_on_one_Si": 2, "O_O_bonds": 0}, "structure_from_the_learned_potentials": {"cell_angstrom": [10.5, 10.5, 32.0], "elements": "O Si O Si O O O Si Si Si Si O O O O O O O Si O O O O O O O O Si Si O O O Si Si Si Si O O O O O Si O Si Si O O Si O O O Si Si Si O O Si O O O O O O O O O O Si Si O O Si O O O O Hf O Hf O Hf O O O O O O O Hf O O O O Hf O Hf Hf Hf Hf Hf O O O O O O O O Hf Hf O O O O O O O O Hf Hf O O Hf O Hf O O Hf O Hf O Hf O O Hf O Hf O Hf Hf O Hf O O O O Tc O O O Tc O O O O O O Tc O Tc Tc O O O Tc O O O O O O O Tc O O O Tc O O O", "tags": "111000110111011110001100110111010010110011110001111000000001000001000001122112111111121221121221221122221211112111222112122222222112112122121122111111111111111111111111111111111111", "positions_angstrom": [[4.321, 2.973, 15.164], [3.347, 1.991, 11.926], [6.517, 2.379, 9.826], [8.991, 2.382, 6.198], [5.299, 9.043, 7.098], [9.316, 6.219, 5.112], [2.429, 0.895, 12.709], [9.152, 1.701, 11.217], [4.609, 7.704, 7.68], [2.28, 4.716, 11.355], [6.35, 2.482, 11.463], [1.706, 10.126, 9.74], [9.418, 9.768, 7.46], [10.301, 0.861, 11.973], [7.112, 5.52, 9.724], [3.335, 5.983, 11.502], [4.141, 5.519, 9.205], [3.86, 3.095, 7.986], [1.38, 1.75, 6.557], [6.755, 5.609, 5.105], [2.831, 3.497, 12.264], [4.583, 7.866, 9.336], [10.026, 8.776, 5.111], [5.055, 3.831, 5.846], [6.268, 4.067, 11.774], [8.779, 1.048, 9.765], [8.08, 2.36, 7.552], [3.595, 6.789, 10.087], [9.862, 4.794, 11.014], [6.194, 1.419, 16.452], [10.437, 7.407, 7.31], [7.729, 1.798, 12.027], [5.292, 5.45, 5.778], [2.692, 6.386, 6.129], [2.611, 0.806, 9.197], [8.342, 5.941, 8.738], [6.31, 6.653, 12.034], [9.697, 5.453, 9.526], [0.071, 2.704, 6.471], [8.96, 0.892, 5.494], [2.116, 4.234, 9.777], [1.027, 0.061, 12.691], [0.766, 5.172, 11.731], [1.215, 8.761, 10.39], [9.948, 10.167, 5.962], [8.339, 5.241, 7.297], [8.464, 3.611, 5.279], [7.521, 1.532, 8.845], [10.247, 8.528, 9.768], [1.176, 9.088, 11.979], [4.973, 1.84, 12.069], [4.161, 2.634, 6.464], [5.199, 0.071, 7.612], [8.218, 5.172, 5.678], [0.951, 0.298, 5.959], [2.693, 2.35, 5.792], [10.4, 7.28, 5.679], [2.547, 5.174, 7.222], [3.906, 0.121, 8.591], [2.133, 7.508, 9.961], [8.208, 7.57, 8.579], [5.4, 6.366, 7.145], [3.919, 6.022, 5.095], [6.625, 0.3, 8.32], [1.715, 1.569, 8.121], [3.042, 1.788, 10.365], [4.995, 1.237, 6.486], [9.597, 8.398, 8.31], [3.162, 4.442, 8.55], [3.12, 7.67, 7.023], [1.366, 6.71, 5.278], [7.074, 5.391, 11.344], [8.089, 6.249, 22.88], [1.792, 9.705, 26.9], [1.794, 6.207, 26.905], [5.425, 8.568, 14.004], [3.947, 4.46, 22.824], [1.791, 2.705, 26.901], [1.464, 6.221, 21.508], [5.324, 9.85, 23.237], [9.18, 0.937, 22.739], [0.215, 7.967, 21.311], [1.604, 9.905, 19.489], [2.647, 1.042, 21.358], [0.134, 6.216, 23.235], [4.198, 4.458, 24.891], [0.114, 4.517, 21.298], [9.447, 4.463, 24.89], [2.943, 7.956, 26.476], [5.122, 0.962, 21.35], [5.601, 7.993, 21.438], [9.451, 7.955, 24.892], [6.456, 2.809, 19.486], [2.94, 0.956, 26.474], [6.718, 0.958, 25.088], [9.217, 4.48, 22.719], [0.357, 9.705, 25.371], [5.608, 6.207, 25.376], [4.069, 7.945, 22.796], [9.336, 7.898, 22.756], [9.444, 0.962, 24.888], [1.472, 4.458, 25.086], [9.484, 9.709, 26.839], [9.482, 2.71, 26.841], [0.146, 2.067, 16.766], [9.485, 6.207, 26.847], [2.858, 2.569, 23.139], [0.604, 10.265, 14.228], [1.412, 9.717, 21.525], [6.571, 6.106, 21.456], [6.722, 4.459, 25.085], [2.698, 8.077, 21.36], [5.31, 2.548, 23.228], [7.866, 4.416, 21.068], [4.194, 0.957, 24.891], [7.045, 6.207, 26.904], [4.235, 9.708, 26.849], [7.711, 0.975, 21.269], [7.126, 4.394, 18.686], [8.189, 0.958, 26.473], [2.892, 9.91, 23.083], [4.235, 6.205, 26.844], [8.194, 7.956, 26.475], [1.477, 7.957, 25.085], [2.94, 4.455, 26.475], [7.041, 2.709, 26.902], [6.725, 7.956, 25.087], [5.604, 2.708, 25.375], [7.043, 9.706, 26.902], [6.624, 2.738, 21.473], [3.962, 8.913, 18.264], [5.605, 9.706, 25.376], [8.065, 9.522, 22.732], [0.097, 9.682, 23.244], [0.355, 2.708, 25.372], [7.208, 6.632, 14.815], [8.192, 4.458, 26.474], [1.469, 0.956, 25.084], [1.317, 2.74, 21.546], [0.357, 6.208, 25.375], [2.865, 6.222, 23.003], [6.48, 9.872, 21.505], [4.2, 7.963, 24.894], [4.231, 2.707, 26.843], [4.634, 5.968, 14.315], [6.956, 3.042, 14.379], [2.457, 5.354, 18.043], [10.315, 7.629, 15.312], [9.092, 9.882, 16.306], [8.608, 5.355, 11.888], [9.774, 9.171, 14.944], [9.741, 3.183, 10.936], [2.579, 4.348, 21.354], [3.055, 6.426, 16.901], [1.038, 2.68, 19.418], [0.103, 0.946, 21.359], [3.094, 0.935, 17.597], [5.89, 6.965, 13.833], [1.665, 9.236, 16.734], [8.099, 8.334, 19.104], [2.6, 9.874, 18.0], [8.116, 2.744, 22.968], [9.185, 1.5, 18.876], [0.125, 2.736, 23.225], [10.208, 2.668, 18.264], [6.786, 9.462, 19.37], [6.422, 6.028, 19.45], [1.796, 6.232, 19.457], [5.331, 6.211, 23.247], [5.352, 4.438, 21.45], [8.579, 9.023, 13.768], [8.012, 7.401, 17.71], [3.909, 1.011, 22.782], [9.119, 4.1, 18.228], [8.216, 7.531, 20.708], [9.506, 9.217, 18.994], [5.917, 2.903, 15.706], [6.302, 4.246, 16.866], [3.712, 4.333, 18.528], [1.19, 4.438, 17.343]]}, "structure_after_r2SCAN": {"cell_angstrom": [10.5, 10.5, 32.0], "elements": "O Si O Si O O O Si Si Si Si O O O O O O O Si O O O O O O O O Si Si O O O Si Si Si Si O O O O O Si O Si Si O O Si O O O Si Si Si O O Si O O O O O O O O O O Si Si O O Si O O O O Hf O Hf O Hf O O O O O O O Hf O O O O Hf O Hf Hf Hf Hf Hf O O O O O O O O Hf Hf O O O O O O O O Hf Hf O O Hf O Hf O O Hf O Hf O Hf O O Hf O Hf O Hf Hf O Hf O O O O Tc O O O Tc O O O O O O Tc O Tc Tc O O O Tc O O O O O O O Tc O O O Tc O O O", "tags": "111000110111011110001100110111010010110011110001111000000001000001000001122112111111121221121221221122221211112111222112122222222112112122121122111111111111111111111111111111111111", "positions_angstrom": [[3.846, 2.885, 15.322], [3.352, 1.996, 11.908], [6.524, 2.379, 9.824], [8.991, 2.382, 6.198], [5.299, 9.043, 7.098], [9.316, 6.219, 5.112], [2.434, 0.896, 12.689], [9.153, 1.714, 11.214], [4.609, 7.704, 7.68], [2.283, 4.722, 11.358], [6.351, 2.483, 11.458], [1.714, 10.14, 9.769], [9.418, 9.768, 7.46], [10.298, 0.873, 11.979], [7.111, 5.526, 9.728], [3.341, 5.988, 11.496], [4.143, 5.519, 9.202], [3.86, 3.095, 7.986], [1.38, 1.75, 6.557], [6.755, 5.609, 5.105], [2.844, 3.501, 12.258], [4.58, 7.86, 9.335], [10.026, 8.776, 5.111], [5.055, 3.831, 5.846], [6.26, 4.068, 11.767], [8.771, 1.045, 9.774], [8.08, 2.36, 7.552], [3.583, 6.787, 10.075], [9.867, 4.792, 11.012], [5.827, 1.465, 16.586], [10.437, 7.407, 7.31], [7.739, 1.831, 12.04], [5.292, 5.45, 5.778], [2.692, 6.386, 6.129], [2.613, 0.81, 9.196], [8.342, 5.941, 8.738], [6.314, 6.636, 12.075], [9.697, 5.463, 9.532], [0.071, 2.704, 6.471], [8.96, 0.892, 5.494], [2.118, 4.245, 9.78], [1.027, 0.076, 12.683], [0.768, 5.17, 11.736], [1.21, 8.772, 10.399], [9.948, 10.167, 5.962], [8.339, 5.241, 7.297], [8.464, 3.611, 5.279], [7.523, 1.53, 8.842], [10.25, 8.54, 9.766], [1.156, 9.096, 11.992], [4.974, 1.829, 12.053], [4.161, 2.634, 6.464], [5.199, 0.071, 7.612], [8.218, 5.172, 5.678], [0.951, 0.298, 5.959], [2.693, 2.35, 5.792], [10.4, 7.28, 5.679], [2.547, 5.174, 7.222], [3.906, 0.121, 8.591], [2.13, 7.521, 9.973], [8.208, 7.57, 8.579], [5.4, 6.366, 7.145], [3.919, 6.022, 5.095], [6.625, 0.3, 8.32], [1.715, 1.569, 8.121], [3.046, 1.808, 10.349], [4.995, 1.237, 6.486], [9.597, 8.398, 8.31], [3.162, 4.442, 8.55], [3.12, 7.67, 7.023], [1.366, 6.71, 5.278], [7.078, 5.383, 11.343], [7.939, 6.435, 23.103], [1.645, 9.861, 27.118], [1.646, 6.363, 27.122], [5.153, 8.412, 14.008], [3.814, 4.625, 23.042], [1.643, 2.86, 27.118], [1.316, 6.378, 21.73], [5.155, 10.017, 23.427], [9.025, 1.092, 22.96], [0.078, 8.121, 21.521], [1.439, 10.052, 19.703], [2.516, 1.267, 21.525], [-0.004, 6.38, 23.459], [4.05, 4.613, 25.108], [-0.058, 4.719, 21.507], [9.299, 4.619, 25.107], [2.796, 8.112, 26.694], [4.932, 1.096, 21.565], [5.501, 8.136, 21.653], [9.303, 8.111, 25.109], [6.331, 2.989, 19.673], [2.792, 1.111, 26.691], [6.571, 1.114, 25.305], [9.06, 4.647, 22.968], [0.21, 9.861, 25.589], [5.46, 6.363, 25.593], [3.99, 8.073, 23.016], [9.19, 8.045, 22.979], [9.296, 1.118, 25.106], [1.325, 4.613, 25.304], [9.336, 9.865, 27.057], [9.334, 2.865, 27.058], [0.0, 2.345, 16.863], [9.338, 6.363, 27.064], [2.748, 2.669, 23.423], [0.615, 10.313, 14.242], [1.216, 9.859, 21.681], [6.452, 6.233, 21.601], [6.575, 4.614, 25.302], [2.576, 8.317, 21.662], [5.153, 2.658, 23.416], [7.73, 4.572, 21.384], [4.046, 1.112, 25.108], [6.897, 6.362, 27.121], [4.087, 9.864, 27.066], [7.55, 1.14, 21.488], [6.761, 4.516, 18.634], [8.041, 1.113, 26.69], [2.749, 10.198, 23.334], [4.087, 6.36, 27.062], [8.046, 8.112, 26.692], [1.33, 8.112, 25.302], [2.792, 4.61, 26.692], [6.894, 2.865, 27.119], [6.577, 8.111, 25.304], [5.456, 2.864, 25.592], [6.896, 9.861, 27.119], [6.517, 2.926, 21.645], [3.913, 9.251, 18.574], [5.458, 9.862, 25.593], [7.917, 9.665, 22.92], [-0.048, 9.843, 23.453], [0.207, 2.863, 25.589], [7.136, 6.712, 14.871], [8.044, 4.613, 26.692], [1.321, 1.112, 25.302], [1.058, 2.941, 21.648], [0.209, 6.364, 25.592], [2.744, 6.378, 23.192], [6.356, 10.022, 21.68], [4.052, 8.118, 25.111], [4.084, 2.862, 27.061], [4.668, 5.73, 14.312], [6.444, 2.995, 14.413], [2.238, 5.568, 18.237], [10.307, 7.748, 15.4], [9.16, 10.041, 16.392], [8.608, 5.335, 11.891], [9.773, 9.289, 15.015], [9.755, 3.184, 10.914], [2.413, 4.45, 21.625], [2.814, 6.669, 17.116], [0.723, 2.916, 19.592], [-0.066, 1.105, 21.558], [2.936, 1.268, 18.005], [5.807, 6.876, 13.856], [1.706, 9.548, 16.911], [8.015, 8.479, 19.281], [2.523, 10.154, 18.256], [7.976, 2.882, 23.211], [8.988, 1.589, 18.889], [-0.006, 2.906, 23.414], [9.947, 2.841, 18.351], [6.715, 9.62, 19.606], [6.259, 6.101, 19.622], [1.7, 6.428, 19.723], [5.198, 6.348, 23.452], [5.199, 4.579, 21.663], [8.549, 9.158, 13.872], [7.855, 7.545, 17.903], [3.712, 1.196, 22.947], [8.776, 4.206, 18.3], [8.116, 7.626, 20.863], [9.436, 9.33, 19.158], [5.464, 2.893, 15.777], [5.878, 4.295, 16.887], [3.472, 4.485, 18.634], [0.882, 4.751, 17.594]]}, "run_times": ["melt and quench of 2 cells with the learned potential PET-MAD, 64 runs (180 atoms): 2,883 to 8,793 s each on 4 vCPUs (AMD EPYC, Intel Xeon).", "r²SCAN relaxation, 114 runs (180 atoms): 167 to 1,161 s each on 16 vCPUs (AMD EPYC, Intel Xeon).", "HSE06 single point, 4 runs (180 atoms): 916 to 1,909 s each on 16 vCPUs (AMD EPYC, Intel Xeon).", "r²SCAN relaxation (180 atoms): 895 s on 16 vCPUs (AMD EPYC)."]}